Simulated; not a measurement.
{"formula": "SrCuTeF", "space_group": "P4/nmm", "property": "point defect", "of": {"defect": "Tb on Sr's site"}, "method": {"name": "DD-RSH-CAM supercell at one k-point, with the atoms held where r²SCAN left them after a search in PBEsol, and corrected for its size, with the 4f electrons of Tb held in the core, as many as Tb³⁺ has", "program": "VASP 6.6.1, with our DFT code for the band gap and the permittivities, and pydefect 0.10.1 for the correction", "known_error": "This sort of defect wasn't checked systematically, but donors' levels deeper than 0.1 eV were 0.4 eV from measured ones on average, and anion vacancies' 0.2 eV; any level at which the 4f shell of Tb gains or loses an electron is missing, and so is any charge that needs one."}, "notes": ["Charges from +1 to −1 were calculated, in a supercell of 48 atoms whose images lie 9.5 Å apart. There, at one mean-value k-point, away from Γ, VASP relaxed ten defect structures with PBEsol, and then, with r²SCAN, the best at each charge that the defect held. A relaxation stops, often at its first step in the second functional, once it is predicted to gain under 4 meV more in the first or 8 meV in the second, and that gain is counted. One that runs out of steps may have up to 50 meV left. The size correction (after Kumagai and Oba) uses a static permittivity of 12.1 to 13.1 by axis.", "The 4f electrons of Tb are held in the core, so any band edge, level or trapping that they would bring is left out.", "Only the nearest neighbours are listed, so longer bonds may be left out.", "The remaining notes are on the crystal's structure and ground state.", "r²SCAN puts Cu's and Ag's filled d levels too high, so such a compound's gap is typically 0.6 to 1.1 eV too narrow, and can close.", "With spin–orbit coupling a gap in r²SCAN is usually too narrow, so it needn't be nearer the real one than the gap without."], "caution": "Some of these results are doubtful; see the notes after them.", "values": {"host_band_gap_eV": 3.24, "stable_charges": [1, 0, -1], "transition_levels": [{"charges": "+1/0", "above_valence_band_eV": 2.49, "below_conduction_band_eV": 0.75}, {"charges": "0/-1", "above_valence_band_eV": 2.55, "below_conduction_band_eV": 0.69}]}, "structure": {"origin_choice": 2, "cell": {"a": 4.24, "c": 9.206}, "sites": [["Sr", "2c", 0.25, 0.25, 0.3542], ["Cu", "2a", 0.75, 0.25, 0], ["Te", "2c", 0.25, 0.25, 0.8262], ["F", "2b", 0.75, 0.25, 0.5]], "relaxed_in": "r²SCAN", "starting_structure": "a calculated one from the Materials Project"}, "ground_state": {"method": "r²SCAN", "program": "our DFT code", "energy_above_hull_meV_per_atom": 11, "magnetic_order": "none"}, "notes_on_the_results": {"notes": ["VASP then ran DD-RSH-CAM on three of the defect's structures and on the perfect cell, with the atoms held. Those are the states that were stable in r²SCAN or might become so, and the hybrid hasn't tested any other charge. The valence-band top is the perfect cell's highest level, moved by r²SCAN's step from its k-point to the true top, and the gap of 3.2 eV is DD-RSH-CAM's by our DFT code. These values leave out spin–orbit coupling, which narrows the ground state's gap by 0.15 eV. DD-RSH-CAM's share of exact exchange falls from 100% at short range to 17% at long range, which is the inverse of the crystal's electronic permittivity, and is half way between at 0.4 Å. In our tests DD-RSH-CAM gives Cu₂O its measured gap, but makes those of CuCl, CuBr and CuI 0.5 to 0.8 eV too wide.", "As the Fermi level rises through the gap, the defect's charge goes from +1 to 0, then −1. (+1/0) lies 2.49 eV above the valence-band top and 0.75 eV below the conduction-band bottom. (0/−1) lies 2.55 eV above the valence-band top and 0.69 eV below the conduction-band bottom.", "Counting from the valence-band top, the study from r²SCAN's energies, in HSE06's gap of 2.5 eV, has (+1/0) at 1.62 eV; (0/−1) at 1.99 eV. That puts (+1/0) 0.92 eV and (0/−1) 0.56 eV below HSE06's conduction-band bottom.", "At a charge of +1, it has 4 F at 2.29 Å and 4 Te at 3.34 to 3.38 Å, where Sr had 4 F at 2.51 Å and 4 Te at 3.43 Å. At a charge of 0, with one unpaired electron and 44% of the atoms' spin on one Tb, it has 4 F at 2.29 Å and 4 Te at 3.51 to 3.59 Å, where Sr had 4 F at 2.51 Å and 4 Te at 3.43 Å, and 2 Cu atoms have moved 1.1 to 1.2 Å towards the defect's site. At a charge of −1, it has 4 F at 2.28 Å and 1 Te at 3.61 Å, where Sr had 4 F at 2.51 Å and 4 Te at 3.43 Å (of which 3 Te are now 3.74 Å away), and 2 Cu atoms have moved 1.4 Å towards the defect's site.", "At a charge of 0, DD-RSH-CAM leaves a force of 0.8 eV/Å, net of any in the perfect cell, on an atom, so that state might gain up to some tenths of an eV by relaxing.", "The charge 0 is stable by only 0.03 eV, which is within this method's error, so it may not be stable at all."]}, "run_times": {"this_property": ["Our DFT code, r²SCAN DFPT permittivity and Born charges with their ground state (8 atoms, 100 k-points, further k-points of its own for the field's response): 52 s on 4 vCPUs (AMD EPYC).", "Our DFT code, RPA@r²SCAN dielectric matrix at one q-point with its ground state (8 atoms, 4 k-points, 690 empty bands, 150 eV screening cutoff): 11 s on 16 vCPUs (AMD EPYC).", "Our DFT code, DD-RSH-CAM single point (8 atoms, 64 k-points): 23 s on 16 vCPUs (AMD EPYC).", "Our DFT code, r²SCAN single point (8 atoms, 64 k-points): 6 s on 4 vCPUs (AMD EPYC).", "Our DFT code, HSE06 single point (8 atoms, 64 k-points): 17 s on 16 vCPUs (AMD EPYC).", "Our DFT code, r²SCAN single point with band energies (8 atoms, 128 k-points, bands at 4 k-points): 9 s on 4 vCPUs (AMD EPYC).", "Our DFT code, r²SCAN DFPT Γ-point phonons, permittivity and Born charges with their ground state (8 atoms, 100 k-points, further k-points of its own for the field's response): 28 s on 16 vCPUs (AMD EPYC).", "pydefect, finite-size charge corrections, 11 runs: 2 to 4 s each on 4 vCPUs (AMD EPYC), summing to 30 s.", "Its runs, timed or not, include those on the perfect crystal, and the semilocal search for the defect's structures."]}}